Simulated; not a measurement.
{"formula": "MnCO3", "space_group": "R-3c", "property": "relaxed structure and ground state", "method": {"name": "revPBE", "program": "dft", "in_general": "The crystal is relaxed with density functional theory in a plane-wave PAW code, using revPBE, a GGA functional, with spin. DFT starts from a learned potential's guess (PET-MAD or PET-OMat) where that lies near the starting structure, and from the starting structure too where the guess goes far. A few collinear magnetic orders are tried wherever a moment survives, and the relaxation keeps the starting symmetry unless such an order lowers it. All this is at 0 K, for perfectly ordered crystals, without zero-point energy, spin–orbit coupling, a Hubbard U or long-range dispersion forces."}, "values": {"volume_Å3_per_atom": 10.96, "density_g_per_cm3": 3.48, "formation_energy_eV_per_atom": -1.332, "band_gap_eV": 2.71, "least_direct_gap_eV": 2.75, "magnetic_order": "antiferromagnetic", "net_spin_moment_μB_per_formula_unit": 0.0, "largest_atomic_spin_moment_μB": 4.26}, "structure": {"cell": {"a": 4.848, "c": 16.151}, "sites": [["Mn", "6b", 0, 0, 0], ["C", "6a", 0, 0, 0.25], ["O", "18e", 0.2682, 0, 0.25]], "relaxed_in": "revPBE", "starting_structure": "a measured one from the Crystallography Open Database", "before_relaxation": {"space_group": "R-3c", "cell": {"a": 4.773, "c": 15.642}, "sites": [["Mn", "6b", 0, 0, 0], ["C", "6a", 0, 0, 0.25], ["O", "18e", 0.2695, 0, 0.25]]}}, "measured": ["Measured at an unlisted temperature: a = 4.773 Å and c = 15.642 Å (Maslen et al., Acta Crystallographica B, 1995; COD 2101387). The relaxed volume is 6.5% larger. In the measured cell, the relaxed fractional coordinates put every atom within 0.01 Å of its measured place."], "notes_on_the_results": {"notes": ["Relaxed MnCO₃: space group R-3c, 10 atoms in the primitive cell, 10.96 Å³ per atom, 3.48 g/cm³", "Neighbours: Mn has 6 O at 2.24 Å [MnO₆ octahedron]. C has 3 O at 1.30 Å. O has 1 C at 1.30 Å and 2 Mn at 2.24 Å. The shortest Mn–Mn distance is 3.88 Å.", "Formation energy: −1.332 eV per atom, from α-Mn (space group I-43m, taken as ferrimagnetic, unlike the real metal), graphite (space group P6_3/mmc) and O₂ molecules.", "Magnetism: antiferromagnetic, with no net moment. Spins are opposed in all of the Mn–Mn pairs at 3.88 Å and in none at 4.85 Å. The spins form alternating (001) layers, 2.7 Å apart. The moments within atomic spheres, whose radii are about 0.4 of each atom's shortest bond and so grow with it, are Mn ±4.26 μB.", "This is the lowest state found from six collinear starts. On the structure relaxed from parallel spins, rougher runs with fewer k-points give the states these energies in meV per Mn, by the share of Mn–Mn pairs that are opposed: this order (all at 3.88 Å and none at 4.85 Å), −26; 2/3 at 3.88 Å and 2/3 at 4.85 Å, −17.9; half at 3.88 Å and 2/3 at 4.85 Å, −16.1; 1/3 at 3.88 Å and 2/3 at 4.85 Å, −14.1; parallel, 0. With the full k-points, and relaxed only where that promised a gain, this state lies 26 meV per Mn below parallel spins. Relaxing this order promised next to no gain, so its structure is the one to which the parallel start relaxed. The list leaves out further states, from −13.3 up.", "Band gap (revPBE): 2.71 eV, indirect, from the zone-boundary point k = (0.5, 0, 0.5) to the zone-boundary point k = (0, 0, 1.5). The least direct gap is 2.75 eV, at the zone-boundary point k = (0.5, 0, 0.5). Here k is in the reciprocal axes of the conventional cell."]}, "run_times": {"this_calculation": ["revPBE single point, 9 runs (spin-polarised): from 4 s (10 atoms, 4×4×4 k-mesh, light settings) to 23 s (10 atoms, 432 k-points) on 4 vCPUs (Intel Xeon), summing to 1.8 min.", "revPBE relaxation (10 atoms, 108 k-points, spin-polarised, 5 steps): 32 s on 4 vCPUs (Intel Xeon).", "revPBE single point with band energies (10 atoms, 432 k-points, bands at 141 k-points, spin-polarised): 11 s on 16 vCPUs (Intel Xeon).", "revPBE single point with band energies (10 atoms, 432 k-points, bands at 51 k-points, spin-polarised): 31 s on 4 vCPUs (Intel Xeon).", "Together these used 14 vCPU-minutes."]}}